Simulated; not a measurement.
{"formula": "NiRe2O8", "space_group": "C2/m", "property": "lattice thermal conductivity", "of": {"temperature_K": 600}, "method": {"name": "the phonons' Boltzmann equation by relaxation times, with three-phonon and isotope scattering but none by spins, and wave-like tunnelling between branches, on forces from r²SCAN+U+rVV10", "program": "The DFT code and phono3py 4.13, with our own scripts for the force constants", "known_error": "In our tests near 300 K, some in PBEsol, crystals that were too anharmonic for this method or had imaginary modes came out at 0.3 to 4 times the measured value."}, "notes": ["The crystal is taken as perfectly ordered, and any mixing of its elements on one kind of site, as in a solid solution, would usually lower the conductivity, and greatly if their masses differ widely.", "An element's sites are numbered in the order in which the structure lists them.", "Wavevectors q are in the reciprocal axes of the conventional cell.", "The values leave out spin–orbit coupling.", "The remaining notes are on the crystal's structure and ground state.", "In our tests on oxides of divalent Mn or Ni, the gap in r²SCAN with a U was mostly too narrow, by up to 1.8 eV.", "r²SCAN+U+rVV10 can choose the wrong magnetic order, or give one to a crystal that really has none."], "caution": "Some of these results are doubtful; see the notes after them.", "values": {"conductivity_W_per_m_K": null}, "structure": {"cell": {"a": 9.624, "b": 5.747, "c": 5.658, "beta": 91.65}, "sites": [["Ni", "2a", 0, 0, 0], ["Re", "4i", 0.3277, 0, 0.294], ["O", "4i", 0.1483, 0, 0.2579], ["O", "4i", 0.3623, 0, 0.5924], ["O", "8j", 0.1069, 0.2506, 0.8335]], "relaxed_in": "r²SCAN+U+rVV10 (U = 2.4 eV on Ni)", "starting_structure": "a calculated one from the Materials Project"}, "ground_state": {"method": "r²SCAN+U+rVV10", "program": "dft", "energy_above_hull_meV_per_atom": 0, "magnetic_order": "ferromagnetic", "kind_of_order_is_decided_in_this_method": false}, "notes_on_the_results": {"notes": ["The conductivity isn't settled, since the fitted force constants give imaginary phonons, among them one of 12i cm⁻¹ at q = (1/2, 1/2, 1/2) (in the Brillouin zone of C2/m), with 48% of its kinetic energy on O (23% on O2 and 16% on O3), 36% on Re and 15% on Ni, so the crystal may be unstable at 0 K in this method, though the error from the fit or the k-points can be as large in a soft mode.", "With the imaginary modes simply left out, phono3py gives 0.96 W/(m K) at 600 K, as a mean over directions, with principal values from 0.69 to 1.1. That is by relaxation times and tunnelling, and without four-phonon scattering. It may be far off, and counts as no value. In our test in DFT, five real crystals with modes of up to 110i cm⁻¹ came out at 0.3 to 1.9 times their measured conductivities.", "The forces are those of the ferromagnetic state that was calculated, at 0 K. Its spins then have less symmetry than the crystal, so the fit averages the force constants over their domains, and misses the harmonic forces by 0.7%. Heat that the spins carry is left out, and so is their scattering of phonons. That scattering would lower the lattice's part, above all where the spins are disordered. In our test at 300 K, MnF₂, MnO and MnTe, and NiO and Fe₂O₃ with a U, came out at 0.7 to 1.4 times their measured conductivities, but Cr₂O₃ at 3.4 times.", "In its harmonic spectrum, by frozen waves, a mode at Γ or on the zone's boundary is too soft, beside the calculation's noise, to be sure of its frequency or that it's real.", "The remaining notes are on the crystal's structure and ground state.", "The crystal's relaxation began in space group P-3 with 11 atoms in the primitive cell, and didn't keep that symmetry.", "The magnetic order is undecided, since an order that lay near or below parallel spins in rougher runs has no final run on this structure."]}, "run_times": {"this_property": ["Drawing of randomly displaced supercells: 3 s on 4 vCPUs (AMD EPYC).", "r²SCAN+U+rVV10 single point, 36 runs (spin-polarised): from 22 s (132 atoms, 1 k-point) to 3.1 min (220 atoms, 4 k-points) on 16 vCPUs (AMD EPYC), summing to 49 min.", "PBEsol+U single point, 2 runs (spin-polarised): 10 s (44 atoms, 16 k-points) and 14 s (11 atoms, 252 k-points) on 16 vCPUs (AMD EPYC).", "PBEsol+U relaxation, 3 runs (44 atoms, spin-polarised): from 17 s (16 k-points, 2 steps) to 65 s (16 k-points, 10 steps) on 16 vCPUs (AMD EPYC), summing to 2.1 min.", "PBEsol+U single point with band energies, 2 runs (11 atoms, 252 k-points, spin-polarised): 12 s (bands at 31 k-points) and 16 s (bands at 203 k-points) on 16 vCPUs (AMD EPYC).", "PBEsol+U DFPT permittivity and Born charges with their ground state (11 atoms, 48 k-points, further k-points of its own for the field's response, spin-polarised): 25 s on 16 vCPUs (AMD EPYC).", "phono3py, harmonic phonons, after a fit of force constants to given forces (11 atoms, 810 q-points): 74 s on 16 vCPUs (AMD EPYC).", "phono3py, phonon Boltzmann transport by relaxation times with three-phonon scattering, after a fit of force constants to given forces (11 atoms, 810 q-points): 3.8 min on 16 vCPUs (AMD EPYC).", "Together these used 15 vCPU-hours."]}}